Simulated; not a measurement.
{"material": "amorphous C₆₀H₄₀ at 1.812 g/cm³", "nominal_atomic_percent": {"C": 60.0, "H": 40.0}, "how_its_cells_were_made": "Learned potentials (NEPs) cooled 6 melts of about 140 atoms (starting temperature 4000 K) at 8.8 to 140 K/ps, at the stated density. Of several coolings of each, the amorphous one of lowest energy was annealed by the learned potential PET-MAD. The amorphous ones were 6 from NEP89. VASP, in r²SCAN+rVV10 without spin, then relaxed each glass's atoms at 0 K. Springs hindered gas molecules from forming while it was hot. The density is an input. So fast a quench leaves far more dangling bonds than a real film has, and the composition may really crystallise or unmix.", "remarks": ["Some of these results are doubtful; see the notes after them."], "cell": "Number 3 of 6. One cell's values scatter about the glass's.", "atoms_in_the_cell": {"C": 84, "H": 56}, "structure": {"method": "A learned potential's quench, last relaxed in r²SCAN+rVV10 by our DFT code.", "cubic_cell_side_angstrom": 9.92, "positions_angstrom": {"C": [[2.26, 1.1, 9.83], [6.71, 7.43, 7.24], [8.36, 6.05, 1.85], [1.59, 9.29, 2.37], [2.09, 6.39, 2.73], [6.52, 7.92, 2.02], [0.22, 2.13, 8.79], [5.45, 1.72, 7.36], [5.05, 2.69, 2.06], [3.23, 1.26, 1.08], [2.0, 7.44, 8.2], [9.36, 3.45, 0.89], [6.79, 1.91, 6.64], [6.28, 5.79, 3.21], [7.06, 6.71, 2.33], [0.11, 8.14, 6.85], [7.06, 8.75, 0.88], [1.46, 2.38, 9.6], [7.18, 7.78, 5.8], [1.15, 8.75, 1.1], [0.11, 2.26, 0.39], [9.7, 3.27, 7.97], [2.43, 8.74, 3.27], [7.26, 0.16, 4.7], [7.57, 0.14, 3.24], [8.39, 5.66, 0.42], [6.77, 0.33, 0.94], [2.16, 6.23, 7.5], [5.89, 1.74, 2.89], [3.7, 9.8, 7.93], [9.74, 0.73, 6.65], [9.89, 0.77, 8.15], [0.21, 0.92, 1.08], [5.22, 8.21, 2.53], [2.38, 1.67, 2.27], [6.87, 5.61, 4.61], [6.97, 1.6, 5.14], [1.83, 2.9, 4.31], [4.09, 3.32, 3.13], [7.23, 4.64, 3.54], [0.27, 7.73, 0.91], [3.9, 4.78, 2.83], [4.35, 7.17, 2.86], [1.93, 4.05, 5.08], [2.24, 3.63, 9.44], [0.31, 3.22, 6.64], [2.73, 2.6, 3.18], [4.82, 5.82, 2.96], [4.67, 5.99, 8.34], [8.16, 8.99, 5.36], [7.04, 8.5, 8.27], [0.8, 1.93, 4.62], [1.14, 0.03, 0.18], [1.06, 4.33, 6.16], [1.03, 8.39, 7.91], [7.77, 6.54, 5.26], [8.33, 4.74, 2.62], [5.21, 7.08, 7.35], [9.01, 6.15, 5.53], [5.85, 2.04, 4.21], [8.93, 3.58, 2.2], [2.95, 9.43, 4.49], [6.41, 8.13, 9.59], [4.37, 2.13, 0.89], [2.47, 0.62, 8.37], [3.54, 5.66, 7.34], [1.09, 9.75, 8.55], [9.72, 6.83, 1.95], [0.25, 1.93, 5.96], [4.78, 3.03, 4.51], [4.6, 0.56, 6.9], [0.65, 6.39, 2.88], [2.59, 5.13, 2.5], [9.34, 9.31, 6.26], [9.08, 4.33, 8.49], [5.6, 4.82, 8.56], [8.93, 4.49, 9.9], [0.45, 1.01, 3.69], [1.13, 0.84, 2.41], [2.96, 7.43, 2.99], [4.28, 6.51, 6.26], [1.09, 5.78, 6.72], [6.84, 0.82, 2.35], [0.08, 6.75, 6.38]], "H": [[8.24, 9.29, 2.89], [3.64, 7.25, 5.77], [8.14, 8.6, 0.82], [8.17, 6.41, 9.59], [5.35, 8.38, 9.63], [2.73, 7.67, 8.98], [9.65, 0.25, 3.95], [5.14, 3.94, 4.99], [9.17, 0.47, 1.32], [3.49, 4.6, 7.07], [5.74, 3.47, 1.72], [4.71, 5.91, 5.47], [3.35, 8.9, 7.43], [6.86, 3.64, 3.68], [4.74, 8.0, 7.65], [2.88, 3.54, 8.56], [6.73, 9.49, 7.94], [4.33, 6.37, 9.31], [5.25, 9.7, 6.49], [8.96, 0.38, 8.59], [7.84, 2.21, 4.85], [6.18, 5.17, 5.31], [3.9, 8.99, 4.78], [6.28, 7.97, 5.22], [6.26, 9.63, 4.7], [5.75, 0.51, 0.59], [3.09, 0.57, 4.34], [0.29, 5.69, 3.62], [7.41, 0.88, 0.24], [3.59, 0.23, 1.31], [4.86, 2.63, 7.31], [7.28, 6.55, 7.54], [9.26, 5.16, 5.17], [5.71, 1.6, 8.42], [4.04, 2.64, 5.21], [6.03, 4.47, 7.62], [7.55, 1.32, 7.16], [9.78, 7.63, 9.84], [7.12, 2.95, 6.79], [6.43, 5.07, 9.22], [1.6, 4.51, 9.3], [3.98, 0.89, 6.08], [4.85, 9.22, 2.5], [6.44, 7.05, 9.7], [2.66, 4.8, 4.83], [8.13, 8.54, 8.39], [2.32, 1.45, 7.67], [4.28, 9.49, 8.8], [8.61, 8.49, 4.49], [8.77, 5.15, 7.86], [1.87, 4.35, 2.3], [2.24, 9.3, 5.32], [2.89, 3.83, 0.38], [8.92, 2.71, 2.85], [4.73, 2.35, 9.82], [5.05, 4.0, 9.02]]}}, "density": {"method": "It's an input.", "g_per_cm3": 1.81}, "pressure": {"method": "The static pressure at that density, in r²SCAN+rVV10 by our DFT code.", "known_error": "It was within 1.5 GPa of VASP's in 19 films. It depends on the quench, and isn't a prediction of a deposited film's stress.", "gpa": 3.6}, "thermal_conductivity": {"method": "Calculated by the harmonic theory of Allen and Feldman, in r²SCAN+rVV10 without spin, by our plane-wave PAW DFT code. That relaxed the cell's atoms again at its volume, to 0.003 eV/Å, and found its force constants by perturbation theory, at 500 eV and the k-point (¼, ¼, ¼). They were interpolated to 4×4×4 wavevectors. The long-ranged forces of the Born charges are left out in this cell, where the filled and empty levels at that k-point, which may be a defect's, lie within 0.5 eV, and the levels there are smeared by 0.05 eV. A mode's diffusivity sums its couplings to the others by the heat flux, and we gave that sum's delta function a Gaussian's standard deviation of 2.5 meV, which is four spacings of the lower half of the modes. The modes have Bose–Einstein statistics, and the structure is frozen at every temperature. Anharmonicity, the long free paths of sound waves, any electrons' heat and a film's interfaces are left out.", "known_error": "It failed its check, and can read far too low. For 17 films of silicon nitride, silicon and carbon at room temperature, it gave a median 0.7 of the measured value, and 0.4 to 1.0 for eight in ten. It told them apart no better than one constant does. Hydrogenated silicon came out at a third of the measured value, and a bulk diamond-like carbon at under a tenth. Three carbon films read 0.8 to 1.5 at room temperature, and 0.4 to 0.9 at 100 K.", "cautions": ["Some of these results are doubtful; see the notes after them."], "at_300_k_w_per_m_k": 1.05, "along_x_y_and_z_at_300_k_w_per_m_k": [0.979, 1.16, 1.01], "by_temperature_w_per_m_k": {"100 K": 0.354, "150 K": 0.571, "200 K": 0.76, "250 K": 0.919, "300 K": 1.05, "400 K": 1.25, "500 K": 1.38, "600 K": 1.48}, "notes_on_the_results": {"cautions": ["In this cell, halving or doubling the Gaussian changes the value at 100 K by 12%."]}}, "notes_on_the_results": {"remarks": ["The cells together hold free molecules, which a real film might lose: 1 C2H6."]}, "run_times": ["r²SCAN+rVV10 relaxation, perturbation theory and Allen–Feldman sums in our DFT code (140 atoms): 664 s on 16 vCPUs (AMD EPYC)."]}